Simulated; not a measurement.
{"formula": "LaAu3Zn2", "space_group": "Cmcm", "property": "electric field gradients and quadrupole couplings", "method": {"name": "r²SCAN", "program": "dft", "known_error": "These runs use's own PAW data, which differ from the ground state's."}, "notes": ["The gradients are for atoms at rest. Vzz is the tensor's principal value of largest size. A coupling is the size of eQVzz/h, for the isotope's tabulated quadrupole moment Q (Stone, IAEA, INDC(NDS)-0833, 2021). A site's number counts its element's sites in the structure's order.", "Spin–orbit coupling is left out, which can move the gradients at and beside Au. In our tests it moved some heavy elements' by next to nothing, and Bi's in Bi₂Se₃ by over half."], "caution": "Some of these results are doubtful; see the notes after them.", "structure": {"cell": {"a": 10.279, "b": 8.799, "c": 5.369}, "sites": [["La", "4c", 0, 0.1923, 0.25], ["Au", "4c", 0, 0.5529, 0.25], ["Au", "8g", 0.1769, 0.786, 0.25], ["Zn", "8e", 0.2803, 0, 0]], "relaxed_in": "r²SCAN", "starting_structure": "a calculated one from the Alexandria database"}, "values": {"sites": {"La": {"Vzz_1e21_V_per_m2": 7.59, "asymmetry": 0.61, "isotope": "139La", "quadrupole_coupling_size_MHz": 37.8, "highest_NQR_line_MHz": 7.78}, "Au1": {"Vzz_1e21_V_per_m2": 8.88, "asymmetry": 0.79, "Vzz_axis": "along b", "isotope": "197Au", "quadrupole_coupling_size_MHz": 118, "highest_NQR_line_MHz": 64.6}, "Au2": {"Vzz_1e21_V_per_m2": -17.4, "asymmetry": 0.33, "Vzz_axis": "at 33° to its shortest bond (to Zn)", "isotope": "197Au", "quadrupole_coupling_size_MHz": 230, "highest_NQR_line_MHz": 117}, "Zn": {"Vzz_1e21_V_per_m2": -2.52, "asymmetry": 0.71, "isotope": "67Zn", "quadrupole_coupling_size_MHz": 7.44, "highest_NQR_line_MHz": 2.06}}}, "ground_state": {"method": "r²SCAN", "program": "dft", "energy_above_hull_meV_per_atom": 33, "magnetic_order": "none"}, "notes_on_the_results": {"notes": ["At Au1, a coarser mesh of k-points changes the gradient by 10%.", "By Löwdin's projections in the DFT code, Au1's d orbitals hold 9.72 electrons, and dxy + dx²−y² − (dxz + dyz)/2 − dz² is +0.02, with z along the axis of Vzz; Au2's d orbitals hold 9.71 electrons, and dxy + dx²−y² − (dxz + dyz)/2 − dz² is 0.00, with z along the axis of Vzz. These counts move charge from anions to cations, so they compare only between sites with like neighbours, and to about 0.03 electron. A positive imbalance makes Vzz more positive, but uneven p orbitals, which aren't counted, often outweigh it.", "The gradient at Au1 and Au2 is less sure than the known error says. Those of linear gold(I) were 11 to 38% too small, and those of square-planar gold(III) up to 1.9 mm/s off, most of all where the measured one is near zero.", "At La and Zn, a coarser mesh of k-points may change the gradient by up to a quarter, or by 0.04 × 10²¹ V/m² where it is small."]}, "run_times": {"this_property": ["r²SCAN single point with electric field gradients (12 atoms, 768 k-points): 74 s on 4 vCPUs (Intel Xeon).", "r²SCAN single point with electric field gradients on a coarser k-mesh as a check (12 atoms, 360 k-points): 57 s on 4 vCPUs (Intel Xeon).", "r²SCAN single point (12 atoms, 360 k-points): 63 s on 4 vCPUs (AMD EPYC).", "Together these used 13 vCPU-minutes."]}}